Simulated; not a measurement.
{"formula": "Ba2PbNpO6", "space_group": "C2/m", "property": "electric field gradients and quadrupole couplings", "method": {"name": "r²SCAN+U (U = 1 eV on Np)", "program": "dft", "known_error": "In our tests on 74 crystals, none a known magnet or with a U, 83 quadrupole couplings lay typically 10% from the measured ones, but small ones can be far off, and in four salts with nearly degenerate d orbitals Fe's Mössbauer splittings were mostly 1.6 to 3 times too large."}, "notes": ["The gradients are for atoms at rest. Vzz is the tensor's principal value of largest size. A coupling is the size of eQVzz/h, for the isotope's tabulated quadrupole moment Q (Stone, IAEA, INDC(NDS)-0833, 2021). A site's number counts its element's sites in the structure's order.", "Spin–orbit coupling is left out, which can move the gradients at and beside Pb and Np. In our tests it moved some heavy elements' by next to nothing, and Bi's in Bi₂Se₃ by over half.", "We haven't compared a gradient at Pb with measurement, so the known error doesn't cover it.", "The gradients are those of the magnetic state, whose order, uneven filling of the orbitals or slight distortion can give a site a gradient or an asymmetry that the structure's symmetry forbids. Where it makes a site's atoms differ, the largest is given. An NQR line leaves out the hyperfine field of that order, which would split it.", "The remaining notes are on the crystal's structure and ground state.", "The ground state's moments on neptunium are the spins alone, without the orbital moments that spin–orbit coupling brings. The real moments on neptunium, and their order, may be quite different, or they may vanish.", "With spin–orbit coupling a gap in r²SCAN+U is usually too narrow, so it needn't be nearer the real one than the gap without.", "r²SCAN+U can choose the wrong magnetic order, or give one to a crystal that really has none."], "caution": "The crystal's structure or ground state is in some doubt; see the notes after the results.", "values": {"sites": {"Ba": {"Vzz_1e21_V_per_m2": -8.85, "asymmetry": 0.73, "isotope": "137Ba", "quadrupole_coupling_size_MHz": 50.5, "highest_NQR_line_MHz": 27.4}, "Pb": {"Vzz_1e21_V_per_m2": -4.91, "asymmetry": 0.21}, "Np": {"Vzz_1e21_V_per_m2": null}, "O1": {"Vzz_1e21_V_per_m2": 3.36, "asymmetry": 0.39, "Vzz_axis": "at 13° to its shortest bond (to Np)", "isotope": "17O", "quadrupole_coupling_size_MHz": 2.08, "highest_NQR_line_MHz": 0.607}, "O2": {"Vzz_1e21_V_per_m2": 3.08, "asymmetry": 0.09, "Vzz_axis": "at 13° to its shortest bond (to Np)", "isotope": "17O", "quadrupole_coupling_size_MHz": 1.9, "highest_NQR_line_MHz": 0.57}}}, "structure": {"cell": {"a": 10.772, "b": 6.219, "c": 6.346, "beta": 124.97}, "sites": [["Ba", "4i", 0.2484, 0, 0.736], ["Pb", "2a", 0, 0, 0], ["Np", "2d", 0, 0.5, 0.5], ["O", "4i", 0.2772, 0, 0.1819], ["O", "8j", 0.0554, 0.2677, 0.3319]], "relaxed_in": "r²SCAN+U (U = 1 eV on Np)", "starting_structure": "a calculated one from the Alexandria database"}, "ground_state": {"method": "r²SCAN+U", "program": "dft", "energy_above_hull_meV_per_atom": 25, "magnetic_order": "antiferromagnetic"}, "notes_on_the_results": {"notes": ["In 10²¹ V/m², Vzz comes out as −11.8 (asymmetry 0.55) at Np. That isn't given as a value, since the f shell may be partly filled, and this calculation can't be relied on for which of its orbitals are filled.", "By Löwdin's projections, O1's p orbital along the axis of Vzz holds 1.52 electrons, and the two across it 1.65 each on average; O2's p orbital along the axis of Vzz holds 1.52 electrons, and the two across it 1.66 each on average. These counts move charge from anions to cations, so they compare only between sites with like neighbours, and to about 0.03 electron. In our tests an imbalance of under 0.2 electron followed the gradient poorly.", "The remaining notes are on the crystal's structure and ground state.", "The electrons with a U may settle in several states, and this is the lowest that a search found in this cell."]}, "run_times": {"this_property": ["r²SCAN+U single point with electric field gradients (20 atoms, 108 k-points, spin-polarised): 72 s on 16 vCPUs (Intel Xeon).", "r²SCAN+U single point (20 atoms, 108 k-points, spin-polarised): 2.5 min on 16 vCPUs (Intel Xeon).", "Together these used 60 vCPU-minutes."]}}